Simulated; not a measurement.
{"material": "amorphous Mg₄₄Al₂₉Si₂₇ oxide", "family": "silicate, aluminate and oxynitride glasses", "design": {"Al": 29, "Mg": 44, "Sr": 0, "La": 0, "Y": 0, "Sc": 0, "Ta": 0, "Ti": 0, "nitrogen": 0}, "nominal_atomic_percent": {"Mg": 18.22, "Al": 12.01, "Si": 11.18, "O": 58.59}, "method": "A learned potential (a NEP fitted to r²SCAN) cooled 16 melts of about 400 atoms from 3646 K at 7 K/ps in LAMMPS. Anions were kept from pairing in the melts, and any percentage of N in the name is of the anions. The densities and neighbours are the potential's, at 300 K, over the 16 that stayed amorphous. The mean coordination counts the anions around a cation, which lie within 2.4 Å of Al, 2.7 Å of Mg and 2.1 Å of Si. The neighbours are counted in the same way. The rest are means over small cells, which the potential quenched faster. r²SCAN in the DFT code relaxed the atoms without spin, in a cell whose volume the potential had set, and HSE06 was run on the result. A gap lies between a cell's highest filled and lowest empty levels at Γ, so tail and defect states count. The formation energy is from the elements' crystals and O₂ and N₂ molecules, with no correction. The quench is many orders of magnitude faster than any real melt's, and the glass has no hydrogen or pores, so a deposited film may be denser or lighter. This composition may crystallise or unmix when it is really melted.", "check_against_measurements": {"summary": "This method's density was compared with 56 measurements on bulk silicate, aluminate and oxynitride glasses, of which 23 were new after the potential's last refit. It was 4% low on average and 11% low at worst, in the only glass with Ta, and a change between two glasses was off by 3.7% (root mean square). Only one glass had Ti, and every one with nitrogen also had Mg, Sr, Sc, Y or La. The number density is the same quantity over the known mean mass, so it has the same errors. No deposited film was compared, and nor was any gap, formation energy or coordination number.", "properties": {"density": {"bar": "met", "least_change_taken_as_resolved": "8%"}, "number density": {"bar": "met", "least_change_taken_as_resolved": "8%"}}}, "density_g_per_cm3": {"mean": 2.739, "standard_error": 0.01}, "atoms_per_nm3": {"mean": 81.73, "standard_error": 0.304}, "mean_coordination": {"mean": 4.409, "standard_error": 0.01}, "formation_energy_ev_per_atom": {"mean": -2.979, "standard_error": 0.006}, "r2scan_gap_ev": {"mean": 4.162, "standard_error": 0.083}, "hse06_gap_ev": {"mean": 5.242, "standard_error": 0.09}, "each_glass_density_g_per_cm3": [2.746, 2.751, 2.698, 2.757, 2.784, 2.799, 2.752, 2.687, 2.671, 2.702, 2.737, 2.802, 2.71, 2.742, 2.703, 2.784], "neighbours": {"Al": {"O": {"number": 4.15, "distance_angstrom": 1.79}}, "Mg": {"O": {"number": 4.826, "distance_angstrom": 2.089}}, "Si": {"O": {"number": 4.006, "distance_angstrom": 1.636}}}, "small_cells": {"asked": 6, "relaxed": 6, "with_hse06": 6, "whose_relaxation_ended_early": 0, "with_crystalline_order": 0}, "run_times": ["a learned potential's quench at 7 K/ps in LAMMPS, 4 melts to a run, 4 runs (401 atoms): 4,574 to 5,986 s each on 4 vCPUs (AMD EPYC).", "a learned potential's quench of 6 small cells in LAMMPS (82 atoms): 294 s on 4 vCPUs (AMD EPYC).", "r²SCAN relaxation, 6 runs (82 atoms): 16 to 39 s each on 16 vCPUs (AMD EPYC, Intel Xeon).", "r²SCAN single point, 6 runs (82 atoms): 6 to 10 s each on 16 vCPUs (AMD EPYC, Intel Xeon).", "HSE06 single point, 6 runs (82 atoms): 19 to 45 s each on 16 vCPUs (AMD EPYC, Intel Xeon)."]}